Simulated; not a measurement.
{"formula": "Na2LiSc3Se6", "space_group": "C2/m", "property": "Bader charges", "method": {"name": "r²SCAN, with Bader's analysis of the density", "program": "our DFT code", "known_error": "In our tests on over 100 crystals, our DFT code's and VASP's mean charges of an element differed by 0.01 e in the median, and by about 0.3 e at most, in perchlorates, where our DFT code's match a calculation with all the electrons."}, "notes": ["A Bader charge is not an oxidation state: in a salt it's usually smaller, and in an alloy it also counts how the atoms share the space.", "Our own script averages the atoms' charges, and gives any maximum of the density on a bond between two like atoms of a non-metal or metalloid to those atoms.", "The remaining notes are on the crystal's structure and ground state.", "The gap in r²SCAN is typically 20 to 30% too narrow, by our tests."], "values": {"mean_charges_e": {"Na": 0.86, "Li": 0.92, "Sc": 1.82, "Se": -1.35}, "mean_basin_volumes_Å3": {"Na": 9.1, "Li": 4.3, "Sc": 10.8, "Se": 35.4}}, "structure": {"cell": {"a": 6.772, "b": 11.729, "c": 7.097, "beta": 108.53}, "sites": [["Na", "4g", 0, 0.3336, 0], ["Li", "2a", 0, 0, 0], ["Sc", "2d", 0, 0.5, 0.5], ["Sc", "4h", 0, 0.167, 0.5], ["Se", "4i", 0.2368, 0, 0.7261], ["Se", "8j", 0.2443, 0.3358, 0.7255]], "relaxed_in": "r²SCAN", "starting_structure": "a calculated one from the Alexandria database"}, "ground_state": {"method": "r²SCAN", "program": "our DFT code", "energy_above_hull_meV_per_atom": 8, "magnetic_order": "none"}, "run_times": {"this_property": ["Our DFT code, r²SCAN single point with Bader charges (12 atoms, 160 k-points): 37 s on 4 vCPUs (Intel Xeon)."]}}